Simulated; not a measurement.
{"formula": "MgHf2Sn", "space_group": "P4/mmm", "property": "relaxed structure and formation energy", "method": {"name": "r²SCAN", "program": "dft", "known_error": "On alloys and other crystals with few anions or none in our tests, it missed measured formation enthalpies by 0.05 eV per atom and volumes by 1.5% on average. Its competing phases and elements may have used any of our builds. Put on one zero, their energies agreed within 0.13 meV per atom in nine of ten, but about one magnetic run in fifty ended in another state."}, "notes": ["A learned potential took the relaxation's first steps, and DFT finished it. No distortion of lower symmetry was looked for, except any that an order of spins or orbitals brings, so the crystal may be unstable against one.", "The values with spin–orbit coupling rest on a further run, with no atom moved. All the others leave it out.", "The hull is built from a list of measured and predicted phases of these elements, in the same method. Most of those were relaxed by a learned potential and then loosely by DFT, which in a few left the potential's cell as it was.", "In our tests the cohesive energies of 22 transition metals missed by 0.4 eV per atom on average, and a compound carries its elements' errors in proportion.", "The states at the Fermi level are averaged over about 0.1 eV.", "The formation energy is relative to hcp Mg, hcp Hf and grey Sn.", "Our list of phases has no other structure of this formula, so none was compared.", "r²SCAN puts grey tin, the reference for Sn, about 0.1 eV per atom too far below white tin, the metal (against the real difference in Mehl et al., arXiv:2010.07168). So a metal's formation energy can be about 0.1 eV too high for each Sn atom, as our fit to measured intermetallics also finds, with a wide scatter. That changes its energy above the hull only where elemental Sn is a competing phase."], "structure": {"cell": {"a": 4.324, "c": 4.523}, "sites": [["Mg", "1a", 0, 0, 0], ["Hf", "2e", 0, 0.5, 0.5], ["Sn", "1c", 0.5, 0.5, 0]], "relaxed_in": "r²SCAN", "before_relaxation": {"source": "a calculated one from the Alexandria database", "space_group": "P4/mmm", "cell": {"a": 4.341, "c": 4.529}, "sites": [["Mg", "1a", 0, 0, 0], ["Hf", "2e", 0, 0.5, 0.5], ["Sn", "1c", 0.5, 0.5, 0]]}}, "values": {"formation_energy_eV_per_atom": -0.188, "energy_above_hull_meV_per_atom": 102, "cohesive_energy_eV_per_atom": 4.61, "band_gap_eV": 0.0, "states_at_fermi_level_per_eV_per_atom": 0.69, "unenhanced_sommerfeld_coefficient_mJ_per_K2_per_mol_of_atoms": 1.62, "density_g_per_cm3": 9.82, "volume_Å3_per_atom": 21.14, "magnetic_order": "none", "formation_energy_with_spin_orbit_eV_per_atom": -0.186, "band_gap_with_spin_orbit_eV": 0.0, "states_at_fermi_level_with_spin_orbit_per_eV_per_atom": 0.7, "dimensions_of_bonding": 3, "is_polar": false, "nearest_neighbours_Å": {"Hf–Hf": 3.06, "Mg–Sn": 3.06}, "neighbours": {"Mg": "4 Sn at 3.06 Å and 8 Hf at 3.13 Å [cuboctahedron]", "Hf": "4 Hf at 3.06 Å, 4 Mg at 3.13 Å and 4 Sn at 3.13 Å [cuboctahedron]", "Sn": "4 Mg at 3.06 Å and 8 Hf at 3.13 Å [cuboctahedron]"}, "lowest_mixture_of_other_formulas": [{"formula": "Hf5Sn3", "space_group": "P6_3/mcm", "share_of_atoms": 0.667, "formation_energy_eV_per_atom": -0.433, "structure_is_from": "the Materials Project"}, {"formula": "MgHf", "space_group": "P4/nmm", "share_of_atoms": 0.167, "formation_energy_eV_per_atom": -0.007, "structure_is_from": "Alexandria"}, {"formula": "Mg", "share_of_atoms": 0.167}], "energy_above_that_mixture_meV_per_atom": 102}, "notes_on_the_results": {"notes": ["No lower state came from starting with parallel or opposed spins."]}, "run_times": {"relaxation_and_ground_state": ["The learned potential PET-MAD, first guess at the structure, which DFT may not use (4 atoms): 11 s on 4 vCPUs (AMD EPYC).", "r²SCAN single point, 17 runs: from 5 s (4 atoms, 108 k-points, spin-polarised) to 23 s (8 atoms, 180 k-points, spin-polarised, light settings) on 4 vCPUs (Intel Xeon), summing to 3.4 min.", "r²SCAN relaxation (4 atoms, 432 k-points, 5 steps): 22 s on 4 vCPUs (Intel Xeon).", "r²SCAN relaxation (4 atoms, 2,420 k-points, 6 steps): 21 s on 16 vCPUs (Intel Xeon).", "r²SCAN single point with band energies (4 atoms, 500 k-points, bands at 249 k-points): 21 s on 4 vCPUs (Intel Xeon).", "r²SCAN single point with density of states (4 atoms, 13×13×13 k-mesh): 26 s on 4 vCPUs (Intel Xeon).", "r²SCAN+SOC single point with density of states (4 atoms, 13×13×13 k-mesh): 24 s on 16 vCPUs (Intel Xeon).", "Together these used 31 vCPU-minutes."]}}